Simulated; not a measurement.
{"material": "amorphous Hf₅₃Al₁₉Nb₁₇Zr₁₁ oxide", "family": "optical oxide films and glasses", "design": {"base": "Hf", "second": "Al", "second_percent": 19, "third": "Nb", "third_percent": 17, "fourth": "Zr", "fourth_percent": 11}, "nominal_atomic_percent": {"Al": 6.35, "Hf": 17.73, "Nb": 5.69, "O": 66.56, "Zr": 3.68}, "method": "The learned potential PET-MAD-S 1.6 cooled 6 melts of about 100 atoms (starting temperature 4100 to 4400 K) at 89 to 97 K/ps, with its pressure corrected to DFT's, to 45% of their starting temperature, and then to 300 K in a few ps. r²SCAN+rVV10 then relaxed each glass's atoms and volume at 0 K. Springs kept the hot anions from pairing. So fast a quench leaves more disorder than a real glass has, and the composition may really crystallise or unmix. VASP then calculated the cells in r²SCAN+rVV10 at one k-point, without spin. A cell counts as relaxed if no force is over 0.15 eV/Å. A learned potential proposes how the ions follow a strain or a field, and directions in which it slides are pinned. That can leave one cell's modulus a fifth too high. The moduli are Voigt's averages, an upper bound. Neighbours are counted within 1.32 times the cation's usual distance to its three nearest anions, and their means are over the cations. The mean bond length averages each kind of bond's median. The formation energy is from the elements' crystals and molecules, whose runs had their own cutoff and k-meshes, with no correction. The electrons' responses are plain r²SCAN's. The spectrum is of independent electrons on a finer mesh, with the empty bands raised by HSE06's shift. Tauc's line is fitted where α is 30,000 to 200,000 per cm, and no gap is given where it ends well below the cells' lowest transitions. The index is at 633 nm, from ε∞ in a finite field, with that spectrum's dispersion.", "check_against_measurements": {"summary": "Against measurements on dense films and bulk glasses of oxides and oxynitrides, this method's mean error, and its root-mean-square error in a change, were: density 1% low and 5% (45 cases); Young's modulus 18% low and 21% (29 cases); index 1% high and 3% (34 cases); dielectric constant κ 3% low and 37% (76 cases); Tauc gap 13% low and 23% (31 cases, and 1 with no value). Over amorphous materials of all sorts, they were 1% high and 2% for 50 bond lengths, and 1% high and 13% for 53 coordination numbers. No formation energy or thermal conductivity was compared.", "properties": {"density": {"bar": "met", "least_change_taken_as_resolved": "12%"}, "Young's modulus": {"bar": "missed, with an error in a change of 21% (23% among films), against a bar of 11% and 64% for predicting no change", "least_change_taken_as_resolved": "26%"}, "refractive index": {"bar": "missed, with an error in a change of 4.1% among films, against a bar of 3.5% and 19% for predicting no change", "least_change_taken_as_resolved": "7%"}, "dielectric constant κ": {"bar": "missed, with an error in a change of 37% (45% among films), against a bar of 15% and 90% for predicting no change", "least_change_taken_as_resolved": "57%"}, "Tauc gap": {"bar": "missed, with an error in a change of 23%, against a bar of 9% and 39% for predicting no change", "least_change_taken_as_resolved": "26%"}, "mean bond length": {"bar": "missed, with an error in a change of 2.7% among films, against a bar of 2% and 22% for predicting no change", "least_change_taken_as_resolved": "4%"}, "mean coordination number": {"bar": "missed, with an error in a change of 13% (15% among films), against a bar of 10% and 69% for predicting no change", "least_change_taken_as_resolved": "17%"}}}, "density_g_per_cm3": {"mean": 7.198, "standard_error": 0.093, "cells": 6}, "youngs_modulus_gpa": {"mean": 133.873, "standard_error": 6.645, "cells": 6}, "refractive_index": {"mean": 2.069, "standard_error": 0.019, "cells": 4}, "static_dielectric_constant": {"mean": 18.027, "standard_error": 1.524, "cells": 4}, "tauc_gap_ev": {"mean": 4.459, "standard_error": 0.11, "cells": 4}, "mean_coordination": {"mean": 6.095, "standard_error": 0.074, "cells": 6}, "mean_bond_length_angstrom": {"mean": 2.049, "standard_error": 0.005, "cells": 6}, "formation_energy_ev_per_atom": {"mean": -3.465, "standard_error": 0.005, "cells": 6}, "reuss_lower_bound_on_youngs_modulus_gpa": 118.658, "neighbours": {"Al": {"O": {"number": 4.737, "median_distance_angstrom": 1.81}}, "Hf": {"O": {"number": 6.495, "median_distance_angstrom": 2.106}}, "Nb": {"O": {"number": 5.912, "median_distance_angstrom": 1.987}}, "O": {"Al": {"number": 0.45, "median_distance_angstrom": 1.81}, "Hf": {"number": 1.738, "median_distance_angstrom": 2.106}, "Nb": {"number": 0.502, "median_distance_angstrom": 1.987}, "Zr": {"number": 0.372, "median_distance_angstrom": 2.155}}, "Zr": {"O": {"number": 6.773, "median_distance_angstrom": 2.155}}}, "spectrum": {"note": "Near and below the gap it includes the defect states that so fast a quench leaves.", "photon_energy_ev": [3.5, 4.0, 4.5, 5.0, 5.5, 6.0, 6.5, 7.0, 7.5], "epsilon_2": [0.0, 0.0, 0.02, 0.316, 0.937, 1.729, 2.532, 3.441, 4.102]}, "notes_on_the_results": {"remarks": ["HSE06's highest filled and lowest empty levels at Γ, which may be a defect's, lie 4.55, 4.57, 4.21, 4.58 eV apart in the cells. It puts the six levels on each side of the gap 1.12 eV further apart, on average, than r²SCAN does.", "Tauc's line is fitted to the cells' mean r²SCAN spectrum of independent electrons, raised by that much, where α is 30,000 to 200,000 cm⁻¹. α first reaches 10,000 cm⁻¹ at 4.80 eV and 100,000 cm⁻¹ at 5.50 eV.", "The cells' own indices are 2.114, 2.020, 2.074, 2.065, and those cells' mean density is 7.118 g/cm³."]}, "run_times": ["melt and quench on the learned potential PET-MAD-S 1.6 (with VASP's single points, to correct its pressure), 6 runs (99 to 102 atoms): 5,759 to 7,517 s each on 4 vCPUs (AMD EPYC).", "r²SCAN+rVV10 relaxation in VASP, 6 runs (99 to 102 atoms): 365 to 581 s each on 16 vCPUs (AMD EPYC, Intel Xeon).", "r²SCAN response to a field in VASP, 4 runs (99 to 102 atoms): 1,150 to 2,118 s each on 16 vCPUs (AMD EPYC, Intel Xeon).", "r²SCAN+rVV10 force constants in VASP, 4 runs (99 to 102 atoms): 498 to 808 s each on 16 vCPUs (AMD EPYC, Intel Xeon).", "r²SCAN+rVV10 elastic constants in VASP, 6 runs (99 to 102 atoms): 853 to 1,194 s each on 16 vCPUs (AMD EPYC, Intel Xeon).", "HSE06 levels in VASP, 4 runs (99 to 102 atoms): 203 to 302 s each on 16 vCPUs (AMD EPYC, Intel Xeon).", "r²SCAN optical spectrum in VASP, 4 runs (99 to 102 atoms): 510 to 1,114 s each on 16 vCPUs (AMD EPYC, Intel Xeon)."]}